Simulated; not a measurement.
{"formula": "CuPtTaO6", "space_group": "P4_2nm", "property": "refractive index and optical absorption", "method": {"name": "r²SCAN by independent particles, moved to HSE06's gap, without excitons, local fields, phonons or spin–orbit coupling", "program": "dft", "known_error": "We have no test on magnets, and in our tests on 54 other crystals with direct gaps over 1.2 eV, it missed the refractive index measured below the gap by 3% on average."}, "notes": ["The onsets share the error of HSE06's gap. In our tests on nine magnetic oxides of copper, HSE06's gap was always wider than the measured one, by 1.4 eV on average.", "The remaining notes are on the crystal's structure and ground state.", "r²SCAN binds monovalent Cu in oxides too weakly against divalent Cu and the metal, by about 0.1 eV for each Cu atom in our test against measurement. So it makes Cu₂O unstable against CuO and Cu, though the real one is stable.", "r²SCAN can choose the wrong magnetic order, or give one to a crystal that really has none."], "caution": "Some of these results are doubtful; see the notes after them.", "values": {"refractive_index_at_long_wavelengths": 3.07, "electronic_permittivity": 9.43, "refractive_index_at_589_nm": 3.2, "refractive_index_at_589_nm_by_polarisation": {"across c": 3.27, "along c": 3.07}, "birefringence_at_long_wavelengths": 0.04, "birefringence_at_589_nm": 0.35, "abbe_number": null, "onset_of_direct_absorption_at_1_per_μm_eV": 1.54, "onset_above_band_gap_eV": 0.06, "onset_of_direct_absorption_at_10_per_μm_eV": 1.71, "direct_absorption_at_589_nm_per_μm": 31, "efficiency_of_an_ideal_solar_cell_0.5_μm_thick_by_direct_absorption_percent": 30.0}, "structure": {"cell": {"a": 4.608, "c": 9.173}, "sites": [["Cu", "2a", 0, 0, 0], ["Pt", "2a", 0, 0, 0.3348], ["Ta", "2a", 0, 0, 0.668], ["O", "4c", 0.1974, 0.1974, 0.5046], ["O", "4c", 0.1934, 0.1934, 0.1672], ["O", "4c", 0.1973, 0.1973, 0.8299]], "relaxed_in": "r²SCAN", "starting_structure": "a calculated one from the Alexandria database"}, "ground_state": {"method": "r²SCAN", "program": "dft", "energy_above_hull_meV_per_atom": 50, "magnetic_order": "antiferromagnetic"}, "notes_on_the_results": {"notes": ["Every transition is moved up by 1.13 eV, which makes the least direct gap 1.52 eV, as in HSE06. The band gap in HSE06 is 1.48 eV, and without phonons nothing is absorbed between the two.", "The transition across r²SCAN's least direct gap is weak: its Kane energy 2|p|²/m is 0.01 eV, as a mean over polarisations (0.02 across c and 0.00 along c). That is summed over the 2 transitions within about 0.03 eV of the lowest. No transition at that point up to 3.0 eV higher has a mean Kane energy of 1 eV.", "The polarisations' onsets lie close together: their spread, from where one reaches 1 per μm to where all do, is 0.08 eV.", "Up to 9 eV, the mean ε₂, smoothed by 0.1 eV, has peaks of 11 at 1.9 eV, 8.0 at 5.8 eV and 7.0 at 7.0 eV.", "Light of 589 nm lies above the direct gap, so the index there is the real part of a complex one, which we haven't tested and which can change fast with the wavelength. The mean index doesn't rise from 656 nm to 486, where it is 3.95 and 2.51, so it has no Abbe number.", "Sunlight (AM1.5G) offers 29.5 mA/cm² above the band gap of 1.48 eV, of which a film 500 nm thick on a mirror, with no reflection at its front, absorbs 27.5. With only the radiative loss of a perfect absorber with that gap, a film's efficiency would be 30.0%. That is as uncertain as the absorption near the edge.", "The shift exceeds the gap that it corrects, so the strength of the absorption near the edge is uncertain. Where that absorption is strong, the index is uncertain too, even at long wavelengths. In a magnet one shift for all transitions is crude, and those within an ion's own shell, which colour many such crystals, are missing. Its magnetic order, with its orbitals, has less symmetry than the given structure, and so adds to any difference between polarisations. Domains, or warmth, would average that part out. If p, d or f levels of Pt form a band edge, spin–orbit coupling mixes them, which can brighten a weak or forbidden transition, though not one that parity forbids.", "The order of its spins splits polarisations that the given structure makes alike, so the spread of the onsets is unsure, and the birefringence may owe something to that order.", "The remaining notes are on the crystal's structure and ground state.", "The ground state's band edges weren't searched for again with spin–orbit coupling, so its gap with that may be too wide.", "Without a U, the gap in r²SCAN of a compound with moments on an open d shell can be several times too narrow."]}, "run_times": {"this_property": ["HSE06 single point with band energies (36 atoms, 20 k-points, bands at 7 k-points, spin-polarised): 1.8 min on 16 vCPUs (AMD EPYC).", "r²SCAN single point with independent-particle optics (36 atoms, 256 k-points, 304 bands, k·p interpolation between the k-points, spin-polarised): 22 min on 16 vCPUs (Intel Xeon).", "r²SCAN single point with independent-particle optics (36 atoms, 256 k-points, 1 k-point for the optics, 81 empty bands, spin-polarised): 8.5 min on 16 vCPUs (Intel Xeon).", "Together these used 8.5 vCPU-hours."]}}